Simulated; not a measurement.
{"formula": "Eu3Fe5O12", "space_group": "Ia-3d", "property": "relaxed structure and ground state", "method": {"name": "PBE+U (U = 3.5 eV on Fe)", "program": "dft", "in_general": "The crystal is relaxed with density functional theory in a plane-wave PAW code, using PBE+U, with spin. That is PBE, a GGA functional, with Dudarev's U of 2.4 eV on V, 2.8 eV on Cr, 3.9 eV on Mn, 3.5 eV on Fe, 3.32 eV on Co, 6.2 eV on Ni, 4.38 eV on Mo and 6.2 eV on W. DFT starts from a learned potential's guess (PET-MAD or PET-OMat) where that lies near the starting structure, and from the starting structure too where the guess goes far. A few collinear magnetic orders are tried wherever a moment survives, and the relaxation keeps the starting symmetry unless such an order, or an order of the orbitals, lowers it. All this is at 0 K, for perfectly ordered crystals, without zero-point energy, spin–orbit coupling or long-range dispersion forces. Each U acts on the metal's d orbitals, made orthogonal to its neighbours' orbitals. The values are those that Wang et al. use (2021, Sci. Rep. 11, 15496), but we refitted V's, Cr's and Fe's to measured enthalpies, since theirs act on other orbitals and are too strong on these. With a U the d electrons can settle in several states, so the DFT code searches for the lowest within the cell. Where its orbitals have less symmetry than the crystal, the atoms are free to follow.", "caveats": ["The reference energies of O₂, F₂, Cl₂ and each metal with a U, and most values of U, were fitted to measured formation enthalpies, which may have included this crystal's."]}, "caution": "Some of these results are doubtful; see the notes after them.", "structure": {"cell": {"a": 12.632}, "sites": [["Eu", "24c", 0.125, 0, 0.25], ["Fe", "16a", 0, 0, 0], ["Fe", "24d", 0.375, 0, 0.25], ["O", "96h", 0.0276, 0.054, 0.6498]], "relaxed_in": "PBE+U (U = 3.5 eV on Fe)", "starting_structure": "a measured one from the Crystallography Open Database", "before_relaxation": {"space_group": "Ia-3d", "cell": {"a": 12.497}, "sites": [["Eu", "24c", 0.125, 0, 0.25], ["Fe", "16a", 0, 0, 0], ["Fe", "24d", 0.375, 0, 0.25], ["O", "96h", 0.0278, 0.0555, 0.6485]]}}, "values": {"volume_Å3_per_atom": 12.6, "density_g_per_cm3": 6.11, "formation_energy_eV_per_atom": -2.289, "band_gap_eV": 0.11, "least_direct_gap_eV": 0.11, "magnetic_order": "ferrimagnetic", "net_spin_moment_μB_per_formula_unit": 13.0, "largest_atomic_spin_moment_μB": 6.02}, "measured": ["Measured at an unlisted temperature: a = 12.497 Å (Izvestiya Akademii Nauk SSSR, Neorganicheskie Materialy 9, 809, 1973; COD 1525933). The relaxed volume is 3.3% larger. In the measured cell, the relaxed fractional coordinates put every atom within 0.03 Å of its measured place."], "notes_on_the_results": {"notes": ["Relaxed Eu₃Fe₅O₁₂: space group Ia-3d, 80 atoms in the primitive cell, 12.60 Å³ per atom, 6.11 g/cm³", "Neighbours: Eu has 8 O (4 at 2.40 and 4 at 2.52 Å). Fe1 has 6 O at 2.04 Å [FeO₆ octahedron, angles 85 to 95°]. Fe2 has 4 O at 1.89 Å [FeO₄ tetrahedron, angles 99 to 115°]. O has 2 Fe at 1.89 and 2.04 Å (128° apart) and 2 Eu at 2.40 and 2.52 Å. The shortest Eu–Fe distance is 3.16 Å, Fe–Fe 3.53 Å and Eu–Eu 3.87 Å.", "Formation energy: −2.289 eV per atom, from bcc Eu (space group Im-3m, taken as ferromagnetic), Fe's fitted energy and O₂'s fitted energy.", "PBE puts Eu's filled 4f levels too high, which narrows the gap of a compound of divalent Eu or closes it. It also binds trivalent Eu too weakly, by about 0.5 eV for each Eu atom beyond its usual error, in our test against measurement.", "A moment of about 6 μB marks Eu as trivalent, or nearly so. The real trivalent ion has no moment in its ground state, since its orbital moment, which is left out here, cancels its spin. PBE+U also puts its one empty majority-spin 4f level at or just above the Fermi level, which closes any real gap or makes it far too narrow.", "Magnetism: ferrimagnetic, with a net moment of 13.00 μB per formula unit (μ₀M = 0.601 T). Fe spins are opposed in all of the Fe1–Fe2 pairs at 3.53 Å and in none of the Fe2–Fe2 pairs at 3.87 Å. The moments within atomic spheres, whose radii are about 0.4 of each atom's shortest bond and so grow with it, are Eu 6.02, Fe1 3.84, Fe2 −3.61, O −0.12 μB.", "This is the lowest state found from 79 collinear starts. On the structure relaxed from parallel spins, rougher runs with fewer k-points give the states these energies in meV per Eu or Fe atom, by the share of pairs that are opposed: this order (all of Fe1–Fe2 at 3.55 Å, none of Eu–Eu at 3.89 Å and all of Eu–Fe2 at 3.17 Å), −143; all of Fe1–Fe2 at 3.55 Å, 2/3 of Eu–Eu at 3.89 Å and 1/3 of Eu–Fe2 at 3.17 Å, −133; all of Fe1–Fe2 at 3.55 Å, 1/3 of Eu–Eu at 3.89 Å and 1/6 of Eu–Fe2 at 3.17 Å, −132; parallel, 0; Eu opposed to Fe (none of Fe1–Fe2 at 3.55 Å, none of Eu–Eu at 3.89 Å and all of Eu–Fe2 at 3.17 Å), +1.4. With each relaxed and with the full k-points, this state lies 147 meV per Eu or Fe atom below parallel spins. The list leaves out further states, from −132 up.", "Occupations of the d shells' natural orbitals, out of 1 for each spin, with U = 3.5 eV on Fe: Fe1, majority 1.00 × 3, 0.98 × 2 and minority 0.30 × 2, 0.10 × 3; Fe2, majority 1.00, 0.99 × 4 and minority 0.25 × 2, 0.22, 0.16, 0.13.", "These electrons may settle in several states, and this is the lowest that a search found in this cell.", "Band gap (PBE+U): 0.11 eV, direct, at Γ. Both edges belong to the majority spin."], "on_the_method": {"caveats": ["PBE puts Eu's filled 4f levels too high, which narrows the gap of a compound of divalent Eu or closes it. It also binds trivalent Eu too weakly, by about 0.5 eV for each Eu atom beyond its usual error, in our test against measurement.", "A moment of about 6 μB marks Eu as trivalent, or nearly so. The real trivalent ion has no moment in its ground state, since its orbital moment, which is left out here, cancels its spin. PBE+U also puts its one empty majority-spin 4f level at or just above the Fermi level, which closes any real gap or makes it far too narrow."]}}, "run_times": {"this_calculation": ["The learned potential PET-OMat, first guess at the structure, which DFT may not use (80 atoms): 8 s on 4 vCPUs (AMD EPYC).", "PBE+U single point, 86 runs (spin-polarised): from 16 s (80 atoms, 3×3×3 k-mesh, light settings) to 4.3 min (160 atoms, 16 k-points, light settings) on 16 vCPUs, summing to 2.0 h.", "PBE+U single point, 2 runs (80 atoms, 2×2×2 k-mesh, spin-polarised, light settings): 31 to 32 s each on 4 vCPUs (AMD EPYC).", "PBE+U search for the lowest filling of the orbitals, 2 runs (80 atoms, 2×2×2 k-mesh, spin-polarised, light settings): 1.9 to 10 min each on 4 vCPUs.", "PBE+U relaxation, 3 runs (80 atoms, spin-polarised): from 49 s (3×3×3 k-mesh, 6 steps) to 79 s (4×4×4 k-mesh, 5 steps) on 16 vCPUs (AMD EPYC), summing to 3.3 min.", "PBE+U single point with band energies, 3 runs (80 atoms, 4×4×4 k-mesh, spin-polarised): from 79 s to 1.7 min (both of those: bands at 22 k-points) on 16 vCPUs (AMD EPYC), summing to 4.8 min.", "Together these used 34 vCPU-hours."]}}